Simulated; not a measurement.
{"formula": "Tl2UO2(TeO3)2", "space_group": "P2_1/c", "property": "band gap", "method": {"name": "HSE06, without phonons or spin–orbit coupling, but for the values that name the coupling", "program": "dft", "known_error": ""}, "notes": ["The change that spin–orbit coupling makes to the gap is from HSE06 made self-consistent with it.", "HSE06's band edges weren't searched for again with the coupling, so its gap with that may really be narrower.", "Coordinates of k are in the reciprocal axes of the conventional cell."], "caution": "The crystal's structure or ground state is in some doubt; see the notes after the results.", "values": {"band_gap_eV": 3.28, "gap_type": "direct", "valence_top_at": "zone-boundary point k = (0.5, 0, 0)", "conduction_bottom_at": "zone-boundary point k = (0.5, 0, 0)", "least_direct_gap_eV": 3.28, "band_gap_with_spin_orbit_eV": 3.06, "gap_type_with_spin_orbit": "indirect, but nearly direct", "least_direct_gap_with_spin_orbit_eV": 3.08}, "structure": {"cell": {"a": 5.454, "b": 8.146, "c": 21.181, "beta": 102.82}, "sites": [["Tl", "4e", 0.0789, 0.1718, 0.3523], ["Tl", "4e", 0.2809, 0.6069, 0.5512], ["U", "4e", 0.1027, 0.6792, 0.357], ["Te", "4e", 0.3185, 0.0696, 0.5514], ["Te", "4e", 0.4869, 0.5778, 0.7353], ["O", "4e", 0.0702, 0.1712, 0.7023], ["O", "4e", 0.121, 0.2499, 0.0694], ["O", "4e", 0.1717, 0.5114, 0.6814], ["O", "4e", 0.2768, 0.5335, 0.4178], ["O", "4e", 0.3267, 0.6025, 0.2865], ["O", "4e", 0.3843, 0.62, 0.888], ["O", "4e", 0.3976, 0.156, 0.4772], ["O", "4e", 0.4617, 0.2315, 0.8247]], "relaxed_in": "r²SCAN+rVV10", "starting_structure": "a measured one from the Crystallography Open Database"}, "ground_state": {"method": "r²SCAN+rVV10", "program": "dft", "energy_above_hull_meV_per_atom": 0, "band_gap_eV": 1.91, "band_gap_with_spin_orbit_eV": 1.74, "magnetic_order": "none"}, "notes_on_the_results": {"notes": ["A uranyl group also absorbs light from about 2.5 eV (Skrodzki et al., 2018, Sci. Rep. 8, 11629), by an excitation within the group, which a band gap leaves out.", "The remaining notes are on the crystal's structure and ground state.", "The ground state's band edges weren't searched for again with spin–orbit coupling, so its gap with that may be too wide."]}, "run_times": {"this_property": ["HSE06 single point with band energies, 2 runs (52 atoms): 4.6 min (8 k-points, bands at 4 k-points) and 6.8 min (6 k-points, bands at 1 k-point) on 32 vCPUs.", "HSE06+SOC single point with band energies (52 atoms, 6 k-points, bands at 1 k-point): 44 min on 32 vCPUs (Intel Xeon).", "Together these used 30 vCPU-hours."]}}